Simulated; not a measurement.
{"formula": "Ba3Yb2O5Cl2", "space_group": "I4/mmm", "property": "lattice thermal conductivity", "of": {"temperature_K": 600}, "method": {"name": "the phonons' Boltzmann equation by relaxation times, with three-phonon and isotope scattering but none by spins, and wave-like tunnelling between branches, on forces from r²SCAN", "program": "The DFT code and phono3py 4.13, with our own scripts for the force constants", "known_error": "In our tests near 300 K, some in PBEsol, crystals that were too anharmonic for this method or had imaginary modes came out at 0.3 to 4 times the measured value."}, "notes": ["The crystal is taken as perfectly ordered, and any mixing of its elements on one kind of site, as in a solid solution, would usually lower the conductivity, and greatly if their masses differ widely.", "An element's sites are numbered in the order in which the structure lists them.", "Wavevectors q are in the reciprocal axes of the conventional cell.", "The values leave out spin–orbit coupling.", "The remaining notes are on the crystal's structure and ground state.", "r²SCAN binds trivalent Yb too weakly, by about 0.6 eV for each Yb atom beyond its usual error, and divalent YbCl₂ by 0.4, in our tests against measurement. It also puts Yb's filled 4f levels too high, which narrows the gap of a compound of divalent Yb or closes it.", "Beside the open 4f shell of trivalent Ce, Eu or Yb, the gap in r²SCAN usually opens at the 4f levels, and was 4 to 8 times too narrow in our tests on five oxides.", "With spin–orbit coupling a gap in r²SCAN is usually too narrow, so it needn't be nearer the real one than the gap without.", "r²SCAN can choose the wrong magnetic order, or give one to a crystal that really has none."], "caution": "Some of these results are doubtful; see the notes after them.", "values": {"conductivity_W_per_m_K": null}, "structure": {"cell": {"a": 4.361, "c": 24.844}, "sites": [["Ba", "2a", 0, 0, 0], ["Ba", "4e", 0, 0, 0.1611], ["Yb", "4e", 0, 0, 0.4158], ["O", "2b", 0, 0, 0.5], ["O", "8g", 0, 0.5, 0.0949], ["Cl", "4e", 0, 0, 0.2954]], "relaxed_in": "r²SCAN", "starting_structure": "a calculated one from the Open Quantum Materials Database"}, "ground_state": {"method": "r²SCAN", "program": "dft", "energy_above_hull_meV_per_atom": 0, "magnetic_order": "antiferromagnetic", "kind_of_order_is_decided_in_this_method": false}, "notes_on_the_results": {"notes": ["The conductivity isn't settled, since the fitted force constants give imaginary phonons, among them one of 59i cm⁻¹ at q = (1/2, 1/2, 0) (in the Brillouin zone of I4/mmm), with 77% of its kinetic energy on O (54% on O1 and 23% on O2) and 18% on Ba (18% on Ba1), so the crystal is probably unstable at 0 K in this method.", "With the imaginary modes simply left out, phono3py gives 0.77 W/(m K) at 600 K, as a mean over directions, with principal values from 0.58 to 0.86. That is by relaxation times and tunnelling, and without four-phonon scattering. It may be far off, and counts as no value. In our test in DFT, five real crystals with modes of up to 110i cm⁻¹ came out at 0.3 to 1.9 times their measured conductivities.", "The forces are those of the antiferromagnetic state that was calculated, at 0 K. Its spins then have less symmetry than the crystal, so the fit averages the force constants over their domains, and misses the harmonic forces by 3.8%. Heat that the spins carry is left out, and so is their scattering of phonons. That scattering would lower the lattice's part, above all where the spins are disordered. In our test at 300 K, MnF₂, MnO and MnTe, and NiO and Fe₂O₃ with a U, came out at 0.7 to 1.4 times their measured conductivities, but Cr₂O₃ at 3.4 times.", "Its harmonic spectrum, by frozen waves, isn't settled, since shifts of the atoms by about 0.003 Å changed the energy or the moments by more than harmonic forces allow. So its stability isn't known, and the same may have spoilt the numbers here.", "The remaining notes are on the crystal's structure and ground state.", "The magnetic order is undecided, since the lowest states are too close to rank with confidence.", "The gap depends on the order: in r²SCAN and on the same k-points, another state, with a net moment of 2.0 μB per formula unit, has a gap that is 0.27 eV narrower.", "In its magnetic order, a distortion strains the crystal by up to 0.2%, which is averaged out in the structure that is given."]}, "run_times": {"this_property": ["Drawing of randomly displaced supercells: 1 s on 4 vCPUs (Intel Xeon).", "r²SCAN single point, 44 runs (spin-polarised): from 48 s (72 atoms, 6 k-points) to 5.0 min (120 atoms, 8 k-points) on 16 vCPUs, summing to 1.7 h.", "PBEsol+U single point, 4 runs (24 atoms, spin-polarised): from 32 s (15 k-points, light settings) to 2.3 min (20 k-points) on 4 vCPUs (AMD EPYC), summing to 4.7 min.", "PBEsol+U single point (24 atoms, 100 k-points, spin-polarised): 55 s on 16 vCPUs (AMD EPYC).", "PBEsol+U search for the lowest filling of the orbitals, 2 runs (24 atoms, 9 k-points, spin-polarised, light settings): 25 s to 2.5 min each on 4 vCPUs (AMD EPYC).", "PBEsol+U relaxation (24 atoms, 20 k-points, spin-polarised, 6 steps): 93 s on 16 vCPUs (AMD EPYC).", "PBEsol+U single point with band energies, 2 runs (24 atoms, 100 k-points, spin-polarised): 59 s (bands at 17 k-points) and 79 s (bands at 48 k-points) on 16 vCPUs (AMD EPYC).", "PBEsol+U DFPT permittivity and Born charges with their ground state (24 atoms, 48 k-points, 192-point k-mesh for the field's response in a reduced basis, spin-polarised): 14 min on 16 vCPUs (AMD EPYC).", "phono3py, harmonic phonons, after a fit of force constants to given forces (12 atoms, 726 q-points): 32 s on 16 vCPUs (Intel Xeon).", "phono3py, phonon Boltzmann transport by relaxation times with three-phonon scattering, after a fit of force constants to given forces (12 atoms, 726 q-points): 2.5 min on 16 vCPUs (AMD EPYC).", "Together these used 33 vCPU-hours."]}}